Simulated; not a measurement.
{"material": "amorphous Al₀.₅Hf₀.₅O₁.₀₇N₀.₄₆ on Si", "family": "amorphous insulators on silicon, germanium and other cubic channels", "design": {"channel": "Si", "host": "Hf", "guest": "Al", "share": 0.5, "nitrogen": 0.3}, "what": "one cell of amorphous Al₀.₅Hf₀.₅O₁.₀₇N₀.₄₆", "formula": "Al22Hf22N20O47", "method": "Quenched from the melt with the learned potential PET-MAD, which also gave the vibrations, and relaxed with its cell in r²SCAN (our DFT code). The gap with vibrations is from one snapshot, so its difference from the gap at rest is noisy. A gap is at Γ. It passes over one filled level for every 20 anions, and up to as many empty ones that are spread over fewer than ten atoms. The optical permittivity is from r²SCAN in VASP.", "check_against_measurements": {"summary": "This method failed its check, against internal photoemission from one group on 12 channels and photoemission from seven groups on silicon. Between channels, a change in the insulator's conduction edge over the channel's valence edge was 0.68 eV off (root mean square), where 0.5 was allowed and predicting no change gives 0.70. A change of insulator was 0.69 eV off for electrons, against 0.64, and 0.87 for holes, against 0.92. Without silica, both were about twice as far off as predicting no change. Against internal photoemission, the conduction edges of insulators other than silica lay 0.5 eV too low on silicon, on average, and 0.5 eV too high on germanium. Barriers for holes were 0.7 eV too high on average, and Al₂O₃'s and HfO₂'s on silicon 0.9 to 2.3 eV too high. Nine of the alloy channels weren't compared, SiGe among them. The channel's gap, which the barrier for electrons subtracts, is unchecked, as are the density, the permittivity and the bonds.", "properties": {}}, "caveats": ["By our own rule, a cell is partly crystallised if its cations' strongest Bragg peak is over half a perfect crystal's. Glassy ones have 0.15 to 0.4 of it, and some lie between.", "The hybrid's gaps of these glasses can miss those of real films by about 2 eV either way. Silica's is 9.9 eV against a measured 8.9 (Afanas'ev and Stesmans, 2000)."], "quench_ps": 13.8, "partly_crystallised": false, "density_g_cm3": 6.677, "optical_permittivity_zz": 4.137, "gap_ev": {"r2scan": 3.561, "hse06": 4.394, "dielectric_dependent_pbe0": 5.065, "dielectric_dependent_pbe0_with_vibrations": 4.867}, "cations": {"Al": {"anions_around": 4.364, "median_bond_angstrom": 1.829}, "Hf": {"anions_around": 6.227, "median_bond_angstrom": 2.151}}, "largest_force_left_ev_angstrom": 0.064, "structure_from_learned_potential": {"lattice_angstrom": [[11.141, 0.0, 0.0], [0.0, 11.141, 0.0], [0.0, 0.0, 11.141]], "sites_fractional": [["Al", 0.0028, 0.2847, 0.3802], ["O", 0.897, 0.7932, 0.6376], ["Hf", 0.7841, 0.6559, 0.6832], ["O", 0.7392, 0.0066, 0.1188], ["Hf", 0.7171, 0.5644, 0.2247], ["Al", 0.3375, 0.436, 0.5462], ["Al", 0.2991, 0.0453, 0.034], ["N", 0.6563, 0.5449, 0.0465], ["O", 0.1068, 0.3401, 0.1363], ["N", 0.2232, 0.413, 0.8871], ["O", 0.3892, 0.7766, 0.7002], ["Hf", 0.4392, 0.1662, 0.2039], ["Hf", 0.7161, 0.2466, 0.3058], ["O", 0.8563, 0.5183, 0.5819], ["O", 0.4038, 0.772, 0.1939], ["N", 0.254, 0.5825, 0.1536], ["N", 0.3233, 0.5531, 0.6606], ["Hf", 0.7833, 0.9095, 0.2634], ["O", 0.976, 0.2503, 0.5424], ["Al", 0.8203, 0.5187, 0.0017], ["O", 0.9198, 0.8813, 0.3852], ["N", 0.1501, 0.7065, 0.778], ["Al", 0.9661, 0.6997, 0.1395], ["Al", 0.4019, 0.6685, 0.3416], ["N", 0.3317, 0.5117, 0.3982], ["O", 0.7923, 0.5806, 0.8516], ["O", 0.4345, 0.4522, 0.0225], ["O", 0.8862, 0.8353, 0.1258], ["O", 0.5847, 0.9025, 0.304], ["O", 0.1854, 0.1225, 0.9459], ["Hf", 0.7748, 0.2451, 0.8734], ["Hf", 0.1406, 0.1267, 0.5707], ["O", 0.407, 0.169, 0.734], ["O", 0.6239, 0.3572, 0.8973], ["O", 0.7391, 0.0681, 0.3619], ["Al", 0.0515, 0.0856, 0.8642], ["Al", 0.0035, 0.3222, 0.6951], ["O", 0.7265, 0.2617, 0.5055], ["Hf", 0.219, 0.7736, 0.1669], ["N", 0.5213, 0.586, 0.253], ["N", 0.5897, 0.2709, 0.1656], ["N", 0.2184, 0.8455, 0.5621], ["Hf", 0.6641, 0.9685, 0.7015], ["Al", 0.0108, 0.5237, 0.5441], ["O", 0.0862, 0.7259, 0.04], ["O", 0.8602, 0.3655, 0.9825], ["Al", 0.5817, 0.81, 0.8821], ["Al", 0.1308, 0.0735, 0.2494], ["Hf", 0.4858, 0.6201, 0.0752], ["Hf", 0.4807, 0.4216, 0.3208], ["O", 0.0111, 0.0825, 0.1503], ["Al", 0.5148, 0.8801, 0.1607], ["N", 0.0216, 0.9203, 0.8685], ["O", 0.3031, 0.0742, 0.5136], ["Hf", 0.256, 0.4207, 0.0765], ["Al", 0.2357, 0.6938, 0.6204], ["Al", 0.6033, 0.0108, 0.4303], ["O", 0.2627, 0.1116, 0.1752], ["Al", 0.6337, 0.7525, 0.4296], ["O", 0.251, 0.8869, 0.0118], ["N", 0.6795, 0.4316, 0.3508], ["O", 0.0495, 0.4335, 0.4127], ["O", 0.5087, 0.1458, 0.3737], ["N", 0.5294, 0.025, 0.5813], ["N", 0.8133, 0.0409, 0.6359], ["O", 0.2556, 0.7296, 0.3492], ["N", 0.4125, 0.1943, 0.9729], ["N", 0.8824, 0.5668, 0.1403], ["O", 0.7306, 0.7285, 0.3029], ["N", 0.8866, 0.2737, 0.2659], ["O", 0.3561, 0.3293, 0.2194], ["O", 0.0598, 0.7045, 0.2667], ["O", 0.7042, 0.8801, 0.4973], ["Hf", 0.4965, 0.6474, 0.6546], ["N", 0.9036, 0.1332, 0.9393], ["Hf", 0.1655, 0.5592, 0.3344], ["Hf", 0.101, 0.8224, 0.4194], ["Hf", 0.6747, 0.4336, 0.5324], ["O", 0.2695, 0.2931, 0.5808], ["O", 0.5226, 0.6492, 0.8679], ["Hf", 0.3544, 0.9424, 0.6454], ["Hf", 0.4371, 0.1924, 0.5499], ["O", 0.5684, 0.7936, 0.041], ["O", 0.6663, 0.6327, 0.5335], ["O", 0.6476, 0.1251, 0.8164], ["O", 0.494, 0.9471, 0.8291], ["O", 0.1086, 0.1643, 0.3805], ["O", 0.029, 0.9783, 0.5497], ["O", 0.4481, 0.0079, 0.1086], ["Al", 0.495, 0.1075, 0.8563], ["Al", 0.5246, 0.3214, 0.018], ["O", 0.8461, 0.2973, 0.7194], ["N", 0.0933, 0.2008, 0.7454], ["Hf", 0.9628, 0.2476, 0.1022], ["N", 0.4954, 0.3749, 0.5169], ["Al", 0.1376, 0.8093, 0.9206], ["O", 0.6256, 0.5147, 0.7085], ["Al", 0.6281, 0.5217, 0.873], ["Al", 0.8651, 0.9238, 0.5314], ["Hf", 0.0685, 0.861, 0.6969], ["Al", 0.194, 0.5317, 0.7771], ["N", 0.1033, 0.6483, 0.5066], ["O", 0.0681, 0.464, 0.684], ["O", 0.7275, 0.894, 0.8773], ["O", 0.2045, 0.0056, 0.7241], ["Al", 0.8323, 0.1904, 0.593], ["O", 0.1598, 0.9203, 0.2744], ["O", 0.6369, 0.7743, 0.7167], ["Hf", 0.8525, 0.9571, 0.9884], ["Hf", 0.2612, 0.2447, 0.8313], ["O", 0.4795, 0.7283, 0.4695]]}, "structure_after_r2scan": {"lattice_angstrom": [[11.234, -0.16, -0.012], [-0.16, 11.125, -0.038], [-0.012, -0.038, 11.051]], "sites_fractional": [["Al", 0.0026, 0.281, 0.3807], ["O", 0.8971, 0.7925, 0.6391], ["Hf", 0.7799, 0.6552, 0.6837], ["O", 0.7421, 0.0065, 0.1196], ["Hf", 0.7157, 0.5672, 0.2252], ["Al", 0.335, 0.4344, 0.5474], ["Al", 0.3007, 0.0477, 0.0301], ["N", 0.6536, 0.5464, 0.0475], ["O", 0.1068, 0.3446, 0.1451], ["N", 0.2236, 0.4096, 0.8854], ["O", 0.3875, 0.7767, 0.6967], ["Hf", 0.4403, 0.1652, 0.2038], ["Hf", 0.7127, 0.2462, 0.3048], ["O", 0.8538, 0.5209, 0.5823], ["O", 0.4041, 0.7724, 0.1939], ["N", 0.2603, 0.5832, 0.1457], ["N", 0.3201, 0.5535, 0.6611], ["Hf", 0.7861, 0.9108, 0.2651], ["O", 0.9751, 0.2464, 0.542], ["Al", 0.8151, 0.5191, 0.0031], ["O", 0.9204, 0.8801, 0.3863], ["N", 0.1499, 0.7073, 0.7786], ["Al", 0.9656, 0.7018, 0.14], ["Al", 0.4, 0.6702, 0.3411], ["N", 0.3278, 0.5106, 0.3976], ["O", 0.7902, 0.5813, 0.8527], ["O", 0.436, 0.4483, 0.0228], ["O", 0.8894, 0.8374, 0.1272], ["O", 0.5862, 0.9015, 0.3049], ["O", 0.1876, 0.1245, 0.9443], ["Hf", 0.7757, 0.2458, 0.874], ["Hf", 0.1436, 0.1252, 0.5694], ["O", 0.4138, 0.1669, 0.7314], ["O", 0.6247, 0.3576, 0.8945], ["O", 0.7426, 0.0691, 0.3649], ["Al", 0.0511, 0.0882, 0.8673], ["Al", 0.0049, 0.318, 0.6955], ["O", 0.722, 0.2626, 0.5092], ["Hf", 0.2209, 0.7729, 0.1656], ["N", 0.521, 0.5895, 0.2556], ["N", 0.5916, 0.2676, 0.1609], ["N", 0.2185, 0.8466, 0.561], ["Hf", 0.6649, 0.9669, 0.6998], ["Al", 0.0076, 0.5236, 0.546], ["O", 0.0853, 0.7257, 0.0401], ["O", 0.8576, 0.3666, 0.9881], ["Al", 0.5815, 0.8107, 0.8825], ["Al", 0.1311, 0.0726, 0.2462], ["Hf", 0.4825, 0.6208, 0.0757], ["Hf", 0.4778, 0.4246, 0.3207], ["O", 0.0102, 0.0852, 0.1498], ["Al", 0.5153, 0.8818, 0.1609], ["N", 0.0233, 0.9213, 0.8697], ["O", 0.3059, 0.0761, 0.5083], ["Hf", 0.2577, 0.4188, 0.0749], ["Al", 0.2368, 0.6959, 0.6212], ["Al", 0.6066, 0.0102, 0.4301], ["O", 0.2633, 0.1106, 0.1734], ["Al", 0.632, 0.7527, 0.429], ["O", 0.2516, 0.8887, 0.0106], ["N", 0.6746, 0.4302, 0.3496], ["O", 0.0472, 0.4312, 0.4154], ["O", 0.5167, 0.1469, 0.3714], ["N", 0.5312, 0.0246, 0.5791], ["N", 0.8156, 0.0411, 0.6377], ["O", 0.2559, 0.7289, 0.3483], ["N", 0.4131, 0.1904, 0.9706], ["N", 0.8785, 0.5686, 0.1428], ["O", 0.7304, 0.7316, 0.3035], ["N", 0.8839, 0.2734, 0.2675], ["O", 0.3579, 0.3261, 0.2184], ["O", 0.0626, 0.7005, 0.2651], ["O", 0.7047, 0.8799, 0.5005], ["Hf", 0.4927, 0.6476, 0.6539], ["N", 0.9047, 0.136, 0.9385], ["Hf", 0.163, 0.5569, 0.3363], ["Hf", 0.1004, 0.8213, 0.4183], ["Hf", 0.6721, 0.4342, 0.5322], ["O", 0.271, 0.2898, 0.5914], ["O", 0.5199, 0.6486, 0.8694], ["Hf", 0.3556, 0.9432, 0.6425], ["Hf", 0.4407, 0.1916, 0.5486], ["O", 0.5682, 0.7949, 0.0419], ["O", 0.6641, 0.6321, 0.531], ["O", 0.6487, 0.1248, 0.8156], ["O", 0.4958, 0.9453, 0.8285], ["O", 0.1086, 0.1637, 0.3792], ["O", 0.0308, 0.975, 0.5517], ["O", 0.4474, 0.0073, 0.1107], ["Al", 0.4972, 0.1054, 0.8548], ["Al", 0.5254, 0.32, 0.0153], ["O", 0.8485, 0.297, 0.7206], ["N", 0.0928, 0.1977, 0.7443], ["Hf", 0.9621, 0.2512, 0.1046], ["N", 0.4912, 0.3788, 0.5167], ["Al", 0.1368, 0.8104, 0.921], ["O", 0.6225, 0.5178, 0.7087], ["Al", 0.6251, 0.5229, 0.8743], ["Al", 0.8671, 0.9225, 0.5344], ["Hf", 0.0697, 0.8612, 0.6985], ["Al", 0.1929, 0.5312, 0.7774], ["N", 0.1042, 0.6462, 0.5049], ["O", 0.0662, 0.4626, 0.6846], ["O", 0.728, 0.8948, 0.8786], ["O", 0.2102, 0.0095, 0.7217], ["Al", 0.8298, 0.1908, 0.5916], ["O", 0.1586, 0.9199, 0.2734], ["O", 0.6348, 0.7739, 0.717], ["Hf", 0.8542, 0.9586, 0.99], ["Hf", 0.264, 0.2435, 0.8233], ["O", 0.4788, 0.7299, 0.4707]]}, "run_times": ["r²SCAN and HSE06 on the channel's crystal in our DFT code (8 atoms): 26 s on 16 vCPUs (Intel Xeon).", "melt, quench and vibrations of the glass with PET-MAD, 6 runs (111 atoms): 2,237 to 5,123 s each on 4 vCPUs (AMD EPYC).", "r²SCAN relaxation of the glass in our DFT code, 6 runs (111 atoms): 168 to 415 s each on 16 vCPUs (AMD EPYC, Intel Xeon).", "levels of the glass in our DFT code, once with HSE06 and twice with dielectric-dependent PBE0, 6 runs (111 atoms): 306 to 1,129 s each on 16 vCPUs (AMD EPYC, Intel Xeon).", "melt and quench of the insulator on the channel with PET-MAD, 10 runs (228 atoms): 511 to 2,838 s each on 16 vCPUs (AMD EPYC, Intel Xeon).", "r²SCAN relaxation of the stack in our DFT code, 10 runs (228 atoms): 135 to 395 s each on 16 vCPUs (AMD EPYC, Intel Xeon)."]}